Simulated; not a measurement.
{"formula": "BaAl4O7", "space_group": "Pnma", "property": "point defect", "of": {"defect": "K on Ba's site"}, "method": {"name": "HSE06 supercell at one k-point, with the atoms held where r²SCAN left them after a search in PBEsol, and corrected for its size", "program": "VASP 6.6.1, with our DFT code for the band gap and the permittivities, and pydefect 0.10.1 for the correction", "known_error": "Only two deep acceptors' levels were checked, which were 0.06 and 0.13 eV deeper than measured; it binds localised holes less deeply than our study in r²SCAN, by up to 2 eV in the widest gaps."}, "notes": ["Charges from +1 to −1 were calculated, in a supercell of 96 atoms whose images lie 9.8 Å apart. There, at one mean-value k-point, away from Γ, VASP relaxed ten defect structures with PBEsol, and then, with r²SCAN, the best at each charge that the defect held. A relaxation stops, often at its first step in the second functional, once it is predicted to gain under 4 meV more in the first or 8 meV in the second, and that gain is counted. One that runs out of steps may have up to 50 meV left. The size correction (after Kumagai and Oba) uses a static permittivity of 8.6 to 16.8 by axis.", "Only the nearest neighbours are listed, so longer bonds may be left out.", "The remaining notes are on the crystal's structure and ground state.", "The gap in r²SCAN is typically 20 to 30% too narrow, by our tests."], "caution": "Some of these results are doubtful; see the notes after them.", "structure": {"cell": {"a": 10.264, "b": 12.891, "c": 4.898}, "sites": [["Ba", "4c", 0.1664, 0.25, 0.2266], ["Al", "8d", 0.0922, 0.6319, 0.2937], ["Al", "8d", 0.1569, 0.0016, 0.7997], ["O", "4c", 0.3384, 0.25, 0.7082], ["O", "8d", 0.0693, 0.1162, 0.8024], ["O", "8d", 0.1097, 0.6134, 0.6454], ["O", "8d", 0.1899, 0.5312, 0.1453]], "relaxed_in": "r²SCAN", "starting_structure": "a calculated one from the Materials Project"}, "values": {"host_band_gap_eV": 6.03, "stable_charges": [0, -1], "further_charges_may_be_stable": true, "transition_levels": [{"charges": "0/-1", "above_valence_band_eV": 0.62, "below_conduction_band_eV": 5.41}]}, "ground_state": {"method": "r²SCAN", "program": "our DFT code", "energy_above_hull_meV_per_atom": 40, "magnetic_order": "none"}, "notes_on_the_results": {"notes": ["VASP then ran HSE06 on two of the defect's structures and on the perfect cell, with the atoms held. Those are the states that were stable in r²SCAN or might become so, and the hybrid hasn't tested any other charge. The valence-band top is the perfect cell's highest level, moved by r²SCAN's step from its k-point to the true top, and the gap of 6.0 eV is HSE06's by our DFT code.", "As the Fermi level rises through the gap, the defect's charge goes from 0 to −1. (0/−1) lies 0.62 eV above the valence-band top and 5.41 eV below the conduction-band bottom. No positive state was found to be stable in the gap (but no starting structure put a second hole into the first one's distortion).", "Counting from the valence-band top, the study from r²SCAN's energies, in the same gap, has (0/−1) at 1.59 eV. That study's energy at a charge of 0 isn't plain r²SCAN's, whose self-interaction tends to spread a carrier. The trapped hole's energy is taken from its orbital, as calculated in the same structure without that carrier.", "At a charge of −1, it has 10 O at 2.98 to 3.51 Å, where Ba had 10 O at 2.88 to 3.45 Å. At a charge of 0, with one unpaired electron and 73% of the atoms' spin on one O, it has 10 O at 3.00 to 3.51 Å and 2 Al at 3.55 Å, where Ba had 10 O at 2.88 to 3.45 Å, and lies 0.3 Å off the site.", "With self-interaction taken out, the study in r²SCAN traps a hole 1.59 eV from the valence-band top, at a charge of 0. Methods can differ by half an eV or more on such a carrier, even on one structure.", "At a charge of +1 at least one starting structure didn't settle, or rearranged the whole cell, and is left out.", "HSE06 often makes so wide a gap too narrow, by a few tenths of an eV or, in the widest, by over 2 eV, so levels may lie further from one edge or both than is given, and one just inside the true gap may be missed.", "The remaining notes are on the crystal's structure and ground state.", "The crystal's relaxation began in space group Pmc2_1 with 48 atoms in the primitive cell, and ended within 0.03 Å of the higher symmetry of space group Pnma.", "Another structure of this formula, one built by analogy with a form of SrAl₄O₇, in space group C2/c, lies 24 meV per atom below the crystal."]}, "run_times": {"this_property": ["Our DFT code, r²SCAN single point (48 atoms, 16 k-points): 42 s on 4 vCPUs (Intel Xeon).", "Our DFT code, r²SCAN single point (48 atoms, 72 k-points): 41 s on 16 vCPUs (Intel Xeon).", "Our DFT code, HSE06 single point with band energies (48 atoms, 8 k-points, bands at 1 k-point): 91 s on 32 vCPUs (AMD EPYC).", "Our DFT code, r²SCAN single point with band energies (48 atoms, 32 k-points, bands at 4 k-points): 15 s on 16 vCPUs (AMD EPYC).", "Our DFT code, r²SCAN DFPT Γ-point phonons, permittivity and Born charges with their ground state (48 atoms, 16 k-points, further k-points of its own for the field's response): 4.8 min on 16 vCPUs (Intel Xeon).", "pydefect, finite-size charge corrections, 19 runs: 2 to 4 s each on 4 vCPUs, summing to 47 s.", "Its runs, timed or not, include those on the perfect crystal, and the semilocal search for the defect's structures."]}}